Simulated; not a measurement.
{"step": "CH2C(O)CHCHC(CC)CC* + O* → CH2C(O)CHCC(CC)CC* + OH*", "face": "Ru(10-11)", "about": "Part of a network of reactions for the thermal atomic layer deposition of Ru on itself. The slab was cut from the crystal at rev-vdW-DF2's lattice (a = 2.711, c = 4.276 Å), and is 6.5 Å thick, with its lowest 50% of atoms held. In rev-vdW-DF2 its surface energy is 10% above that of the lowest face that was tried, (0001). In rev-vdW-DF2's tests of this slab with Cl, CO and an adatom, a finer k-mesh than the energies' moved an energy of adsorption by up to 0.02 eV (1.0%), a wider cell (where the site was the same) by 0.008 eV (0.4%), and more held layers by 0.09 eV (4.8%), where the percentages are of those energies' mean size.", "method": "Plane-wave PAW DFT in our DFT code. rev-vdW-DF2 made the structures and vibrations, from starts that learned potentials proposed, and r²SCAN+rVV10, optB88-vdW and RPBE are single points on those structures. optB88-vdW is close kin to rev-vdW-DF2, so their agreement shows little, and RPBE has no dispersion, so it binds large fragments too weakly. A star marks what is adsorbed. Each fragment is alone in its cell on a clean face, where a film that grows is crowded and rough. Energies are electronic, with no zero-point energy unless they say so. The slab is Ru96, with its lowest 48 atoms held, in a cell of 1.59 nm² by 22.5 Å, with a dipole correction. Its k-mesh is 2×2 shifted for structures and 2×2 shifted for energies, which are extrapolated from a Gaussian smearing of 0.2 eV. Each energy had a search for lower electronic states. rev-vdW-DF2's also tested for a magnet, and the other methods have spin only where it found one. Wavenumbers are with the slab held still, so by the reduced mass the stretch of a bond to one of its atoms is too low, by up to about half where that atom is much the lighter. Reactants and products are each at their lowest found, and apart, from runs that aren't among those timed here. Atoms count as bonded within 1.22 times the sum of their covalent radii plus 0.1 Å, and hollows of different stacking aren't told apart.", "search": "The learned potential PET-MAD began 18 scans and 40 guesses with the bonds half made, and refined the lowest, which it also tried at 24 other places. Another learned potential climbed from 32 copies of the lowest tops. DFT tried 4 of the lowest paths, and a lower one may exist. Moves between sites and conformers are taken to be faster than the step. One calculator jumped between all these structures, which is the likely cause of any warning on its trajectory's energy.", "known_errors": ["Against 15 barriers of small molecules on Ru, Rh, Ir and NiAl, derived from measurements (three are those of functionals that match molecular beams, one of them RPBE), the mean absolute error was 0.41 eV (46% of the mean size) in rev-vdW-DF2, 0.50 (55%) in r²SCAN+rVV10, 0.35 (39%) in optB88-vdW and 0.16 (18%) in RPBE. On average rev-vdW-DF2 put the 7 from the gas 0.56 eV (77%) too low, the 5 splittings on the surface 0.29 eV (31%) too low and the 3 recombinations 0.28 eV (22%) too high. In rev-vdW-DF2, 29 differences between them of over 0.2 eV (0.87 on average) were 58% off, and 86% had the right sign. So rev-vdW-DF2 missed our pass mark (0.2 eV and 25%, with differences under 50% off and 85% right in sign). RPBE met it. Trends between faces are barely tested. No measured case had a halogen, a precursor or a large ligand, or was on Mo or a silicide.", "A random 162 steps were searched again on PET-MAD alone, about three times as hard and from another seed. In rev-vdW-DF2 its top was over 0.1 eV lower (about 14% of a typical barrier) in 24, and that much higher in 11. Only 10 of the lower ones were converged saddles that lead to the products, and those were at most 0.5 eV lower.", "As a test of the program alone, VASP made r²SCAN+rVV10 single points on the same structures for 1099 steps of smaller fragments without spin. Its barriers differed from our DFT code's by a mean 0.004 eV (0.6% of their mean size), and by at most 0.03."], "outcome": "The top is a saddle that was converged on DFT's forces, with a negative curvature along its mode. DFT relaxations from its two sides gave the structures before and after it. Those could stop at 0.05 eV/Å, so either may be a shelf and no true minimum.", "top_above_the_reactants_eV": {"rev-vdW-DF2": 2.11, "r²SCAN+rVV10": 2.17, "optB88-vdW": 2.12, "RPBE": 2.18, "range": "0.07 eV, 3% of their mean size (0.06 eV without RPBE)"}, "reaction_energy_eV": {"rev-vdW-DF2": 0.66, "r²SCAN+rVV10": 0.63, "optB88-vdW": 0.71, "RPBE": 0.85, "range": "0.22 eV, 31% of their mean size (0.08 eV without RPBE)", "signs": "agree"}, "rates": {"about": "By transition-state theory, at kT/h over the highest in free energy of the top and the two sides, with no tunnelling, diffusion or count of equivalent paths. Where two fragments meet, a constant is per site, and is to be multiplied by both coverages. The adsorbate's atoms vibrate harmonically on a rigid slab, with imaginary modes and those under 50 cm⁻¹ raised to that, which understates the entropy of what is loosely bound.", "°C": [200, 300, 400], "forward": {"rev-vdW-DF2_zero_point_change_to_the_top_eV": -0.16, "rev-vdW-DF2_prefactor_over_the_top_at_300_°C_per_s": "1.5e+13", "log10_rate_constant_per_s": {"rev-vdW-DF2": [-7.7, -4.0, -1.4], "r²SCAN+rVV10": [-8.4, -4.5, -1.8], "optB88-vdW": [-7.8, -4.1, -1.5], "RPBE": [-8.5, -4.6, -1.9], "range": [0.8, 0.6, 0.5], "range_without_RPBE": [0.7, 0.5, 0.4]}}, "backward": {"rev-vdW-DF2_zero_point_change_to_the_top_eV": -0.11, "rev-vdW-DF2_prefactor_over_the_top_at_300_°C_per_s": "6.1e+12", "log10_rate_constant_per_s": {"rev-vdW-DF2": [-1.5, 1.0, 2.8], "r²SCAN+rVV10": [-2.5, 0.2, 2.1], "optB88-vdW": [-1.1, 1.3, 3.0], "RPBE": [-0.3, 2.0, 3.6], "range": [2.2, 1.8, 1.5], "range_without_RPBE": [1.4, 1.1, 0.9]}}}, "in_rev-vdW-DF2": {"apart": {"CH2C(O)CHCHC(CC)CC*": "C to 4 Ru; C to 2 Ru (×2); C to 1 Ru (×4); C to 3 Ru; O to 2 Ru", "O*": "O to 3 Ru", "CH2C(O)CHCC(CC)CC*": "C to 3 Ru (×2); C to 2 Ru (×3); C to 1 Ru (×4); O to 2 Ru", "OH*": "O to 3 Ru"}, "along_the_path": {"before": {"eV_against_the_top_on_the_structures_mesh": -1.31, "parting_C6–H7_Å": 1.1, "forming_H7–O15_Å": 2.24, "bonded": "C to 4 Ru; C to 2 Ru (×2); C to 1 Ru (×5); C to 3 Ru; O to 1 Ru; O to 3 Ru"}, "top": {"eV_against_the_top_on_the_structures_mesh": 0.0, "parting_C6–H7_Å": 1.55, "forming_H7–O15_Å": 1.23, "bonded": "C to 4 Ru; C to 2 Ru (×3); C to 1 Ru (×4); C to 3 Ru; H to 1 Ru; O to 1 Ru; O to 3 Ru"}, "after": {"eV_against_the_top_on_the_structures_mesh": -0.68, "parting_C6–H7_Å": 2.96, "forming_H7–O15_Å": 0.98, "bonded": "C to 4 Ru; C to 2 Ru (×3); C to 1 Ru (×4); C to 3 Ru; O to 1 Ru; O to 2 Ru"}}, "at_the_top": {"bonds_to_the_slab_Å": {"C1–Ru(s)": [2.03, 2.1, 2.35, 2.43], "C2–Ru(s)": [2.03, 2.15], "C3–Ru(s)": [2.21], "C4–Ru(s)": [2.14, 2.22], "C5–Ru(s)": [1.89, 2.19, 2.37], "C6–Ru(s)": [2.22, 2.25], "H7–Ru(s)": [1.95], "C8–Ru(s)": [2.25], "C10–Ru(s)": [2.34], "C11–Ru(s)": [2.23], "O14–Ru(s)": [2.0], "O15–Ru(s)": [2.09, 2.13, 2.14]}, "own_bonds_Å": {"C1–C2": 1.39, "C2–C3": 1.45, "C3–C4": 1.46, "C4–C5": 1.35, "C3–C6": 1.48, "C6–C8": 1.43, "C8–C10": 1.47, "C10–C11": 1.44, "C10–O14": 1.33, "H7–O15": 1.23}, "bader_charge_e": -2.74, "bader_charges_e": {"C1": -0.4, "C2": -0.31, "C3": 0.01, "C4": -0.28, "C5": -0.39, "C6": -0.32, "C8": -0.1, "C10": 0.58, "C11": -0.16, "O14": -1.02, "O15": -0.92}, "work_function_eV": {"clean": 5.2, "with_it": 5.03}, "d_band_centre_of_the_bonded_atoms_when_clean_eV": -1.38, "largest_move_of_a_slab_atom_Å": 0.23, "wavenumbers_cm-1": "1536i 130 148 207 265 278 301 305 320 334 345 359 386 395 410 428 449 468 487 505 549 580 590 611 681 717 802 813 890 899 961 1018 1072 1124 1170 1235 1277 1360 1365 1398 1414 1459 2989 2999 3083", "structure_Å": "C1 0.00 0.00 1.01; C2 0.75 1.08 1.45; C3 2.12 1.50 1.73; C4 3.14 0.45 1.66; C5 3.09 -0.87 1.41; C6 2.49 2.93 1.63; H7 1.13 3.62 1.86; C8 3.85 3.26 1.92; H9 4.48 2.53 2.45; C10 4.37 4.64 1.91; C11 5.79 4.87 2.00; H12 6.40 4.06 2.42; H13 6.09 5.87 2.32; O14 3.52 5.66 1.96; O15 -0.01 3.85 1.45; Ru(s) 1.96 0.44 -0.21; Ru(s) 0.15 -1.62 -0.20; Ru(s) -0.25 2.25 0.13; Ru(s) -1.88 0.06 0.07; Ru(s) 4.57 0.12 0.11; Ru(s) 2.80 -2.19 0.09; Ru(s) 3.67 2.61 -0.23; Ru(s) 1.57 4.25 0.07; Ru(s) 5.42 4.67 -0.19; Ru(s) 3.37 6.38 0.10; Ru(s) -0.98 4.67 -0.26"}}, "notes": ["Whatever has over nine atoms other than H is in a wider cell than the rest. Each energy is taken against its own cell's clean slab."], "run_times": ["a search for a fragment's poses with the learned potential PET-MAD (110 atoms): 1,716 s on 16 vCPUs (Intel Xeon).", "a search for a step's saddles with the learned potential PET-MAD (111 atoms): 1,370 s on 16 vCPUs (AMD EPYC).", "rev-vdW-DF2 search for a saddle and its ends in our DFT code, with the learned potential PET-MAD choosing the steps, 2 runs (111 atoms): 1,459 to 3,111 s each on 16 vCPUs (AMD EPYC, Intel Xeon).", "rev-vdW-DF2 relaxation of a slab in our DFT code (96 atoms): 107 s on 16 vCPUs (Intel Xeon).", "rev-vdW-DF2 single point on a slab in our DFT code, with a search for lower electronic states, 3 runs (96 to 111 atoms): 80 to 923 s each on 16 vCPUs (AMD EPYC, Intel Xeon).", "r²SCAN+rVV10 single point on a slab in our DFT code, with a search for lower electronic states, 2 runs (96 to 111 atoms): 330 to 357 s each on 16 vCPUs (Intel Xeon).", "optB88-vdW single point on a slab in our DFT code, with a search for lower electronic states, 2 runs (96 to 111 atoms): 49 to 98 s each on 16 vCPUs (AMD EPYC).", "RPBE single point on a slab in our DFT code, with a search for lower electronic states, 2 runs (96 to 111 atoms): 46 to 49 s each on 16 vCPUs (AMD EPYC).", "searches for saddles and their ends with a learned potential, and not DFT (111 atoms): 9 s on one shared H100.", "rev-vdW-DF2 force constants of an adsorbate by finite differences in our DFT code, 3 runs (111 atoms): 1,102 to 1,896 s each on 16 vCPUs (AMD EPYC, Intel Xeon)."]}